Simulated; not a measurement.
{"formula": "BaCu2(PO4)2", "space_group": "P-1", "property": "electronic permittivity and Born charges", "method": {"name": "HSE06 perturbation theory, with the ions held, on the structure from r²SCAN, in its magnetic order", "program": "dft", "known_error": "In our tests of HSE06 on 15 magnetic insulators, beside four in which it gave no value or didn't finish, the electronic permittivity was typically 6% from the measured one, and no crystal's mean error was much over 10%, except in two compounds of Eu, whose values were 20 and 51% too high."}, "notes": ["The indices and the reflectance, at normal incidence, hold well below the gap and above the vibrations, and the polarisability is by Clausius and Mossotti's relation. A single permittivity is a mean over directions, and the single index and the reflectance follow from the mean electronic permittivity. The principal indices are listed lowest first, and the birefringence is their spread.", "Tensors have x along a and y in the plane of a and b, and a Born tensor is that of the atom at its site's listed position, with a row for each direction of the field. An element's sites are numbered in the structure's order.", "The structure's stability wasn't tested in HSE06.", "The remaining notes are on the crystal's structure and ground state.", "r²SCAN can choose the wrong magnetic order, or give one to a crystal that really has none."], "caution": "Some of these results are doubtful; see the notes after them.", "structure": {"cell": {"a": 9.228, "b": 9.326, "c": 10.51, "alpha": 107.01, "beta": 101.34, "gamma": 115.26}, "sites": [["Ba", "2i", 0.2269, 0.2547, 0.0271], ["Ba", "2i", 0.2595, 0.2578, 0.5024], ["Cu", "2i", 0.0137, 0.6611, 0.3051], ["Cu", "2i", 0.1434, 0.7984, 0.8128], ["Cu", "2i", 0.4204, 0.7473, 0.209], ["Cu", "2i", 0.4689, 0.8122, 0.6973], ["P", "2i", 0.21, 0.924, 0.1422], ["P", "2i", 0.2115, 0.9282, 0.6301], ["P", "2i", 0.2903, 0.555, 0.3652], ["P", "2i", 0.3016, 0.5801, 0.8734], ["O", "2i", 0.0681, 0.7918, 0.1678], ["O", "2i", 0.0606, 0.8456, 0.4885], ["O", "2i", 0.1317, 0.9146, 0.9931], ["O", "2i", 0.1459, 0.3643, 0.3014], ["O", "2i", 0.1415, 0.603, 0.84], ["O", "2i", 0.159, 0.9909, 0.7572], ["O", "2i", 0.2258, 0.392, 0.7576], ["O", "2i", 0.2334, 0.6849, 0.3552], ["O", "2i", 0.2451, 0.7867, 0.6593], ["O", "2i", 0.2878, 0.1171, 0.2514], ["O", "2i", 0.3427, 0.5722, 0.0197], ["O", "2i", 0.3775, 0.914, 0.1603], ["O", "2i", 0.3691, 0.0722, 0.6251], ["O", "2i", 0.4143, 0.572, 0.2802], ["O", "2i", 0.3992, 0.6078, 0.522], ["O", "2i", 0.459, 0.7178, 0.8652]], "relaxed_in": "r²SCAN", "starting_structure": "a calculated one from the Materials Project"}, "values": {"electronic_permittivity": 2.84, "refractive_index": 1.69, "principal_refractive_indices": [1.65, 1.69, 1.715], "birefringence": 0.065, "reflectance_below_the_gap": 0.065, "electronic_polarisability_Å3_per_formula_unit": 16.5, "electronic_permittivity_tensor": [[2.79, 0.06, 0.08], [0.06, 2.86, 0.01], [0.08, 0.01, 2.88]], "born_charges_e": [{"site": "Ba1", "mean": 2.76, "tensor": [[2.78, -0.32, 0.18], [-0.13, 2.86, 0.23], [0.16, 0.06, 2.62]]}, {"site": "Ba2", "mean": 2.75, "tensor": [[2.98, 0.01, -0.12], [-0.19, 2.58, -0.23], [0.03, -0.19, 2.68]]}, {"site": "Cu1", "mean": 2.14, "tensor": [[2.22, 0.29, 0.27], [0.24, 1.97, 0.25], [0.2, 0.33, 2.22]]}, {"site": "Cu2", "mean": 2.02, "tensor": [[1.74, 0.03, -0.24], [0.11, 2.24, -0.34], [-0.26, -0.29, 2.09]]}, {"site": "Cu3", "mean": 2.12, "tensor": [[1.66, 0, 0.2], [-0.03, 2.4, -0.07], [0.02, -0.08, 2.28]]}, {"site": "Cu4", "mean": 2.06, "tensor": [[2.13, 0.26, 0.19], [0.16, 1.92, 0.25], [0.16, 0.42, 2.11]]}, {"site": "P1", "mean": 3.41, "tensor": [[3.26, 0.58, 0.39], [0.16, 3.28, 0.12], [0.58, -0.05, 3.68]]}, {"site": "P2", "mean": 3.41, "tensor": [[3.11, 0.08, 0.14], [0.71, 3.42, -0.42], [0.56, -0.2, 3.71]]}, {"site": "P3", "mean": 3.37, "tensor": [[3.11, -0.25, 0.08], [0.45, 3.36, -0.04], [0.16, -0.36, 3.63]]}, {"site": "P4", "mean": 3.41, "tensor": [[3.15, 0.6, 0.36], [0.09, 3.23, -0.04], [0.35, -0.33, 3.86]]}, {"site": "O1", "mean": -1.69, "tensor": [[-1.61, -0.68, -0.08], [-0.62, -2.09, 0.39], [-0.1, 0.41, -1.37]]}, {"site": "O2", "mean": -1.83, "tensor": [[-1.65, -0.16, -0.36], [-0.22, -1.24, -0.2], [-0.5, -0.38, -2.59]]}, {"site": "O3", "mean": -1.85, "tensor": [[-1.37, 0.01, -0.06], [0.02, -1.49, 0.23], [-0.04, 0.4, -2.7]]}, {"site": "O4", "mean": -1.75, "tensor": [[-1.47, -0.3, -0.29], [-0.45, -2.17, -0.34], [-0.31, -0.25, -1.6]]}, {"site": "O5", "mean": -1.62, "tensor": [[-1.8, 0.15, -0.37], [0.51, -1.81, -0.18], [-0.37, -0.13, -1.25]]}, {"site": "O6", "mean": -1.63, "tensor": [[-1.45, 0.08, 0.51], [-0.06, -1.51, 0.22], [0.39, 0.24, -1.94]]}, {"site": "O7", "mean": -1.69, "tensor": [[-1.59, -0.06, 0.01], [0.05, -1.48, -0.54], [-0.05, -0.47, -2.01]]}, {"site": "O8", "mean": -1.63, "tensor": [[-2.25, 0.61, -0.07], [0.22, -1.49, 0.17], [-0.12, 0.26, -1.14]]}, {"site": "O9", "mean": -1.57, "tensor": [[-1.93, 0.4, 0.01], [0.03, -1.55, 0.42], [0, 0.35, -1.22]]}, {"site": "O10", "mean": -1.72, "tensor": [[-1.57, -0.05, 0.03], [0.06, -1.64, -0.55], [-0.06, -0.53, -1.94]]}, {"site": "O11", "mean": -1.82, "tensor": [[-0.99, 0.05, -0.03], [0.02, -1.67, 0.32], [0.05, 0.51, -2.8]]}, {"site": "O12", "mean": -1.63, "tensor": [[-2.03, 0.15, -0.37], [0.47, -1.66, -0.21], [-0.34, -0.17, -1.19]]}, {"site": "O13", "mean": -1.71, "tensor": [[-1.54, -0.61, -0.39], [-0.71, -2.27, -0.06], [-0.43, -0.13, -1.33]]}, {"site": "O14", "mean": -1.78, "tensor": [[-1.8, -0.23, 0.27], [-0.35, -1.79, 0.34], [0.28, 0.36, -1.76]]}, {"site": "O15", "mean": -1.82, "tensor": [[-1.26, 0.05, -0.19], [0.02, -1.45, -0.08], [-0.24, -0.1, -2.74]]}, {"site": "O16", "mean": -1.71, "tensor": [[-1.84, -0.69, -0.09], [-0.57, -1.96, 0.34], [-0.11, 0.34, -1.33]]}]}, "ground_state": {"method": "r²SCAN", "program": "dft", "energy_above_hull_meV_per_atom": 18, "magnetic_order": "ferrimagnetic"}, "notes_on_the_results": {"notes": ["Where the gap without exact exchange is narrow or closed, as it is here, HSE06's electronic permittivity can be far off.", "The remaining notes are on the crystal's structure and ground state.", "Its opposed Cu moments are equal, as in an antiferromagnet, and it counts as ferrimagnetic only because no symmetry relates their sites.", "Without a U, the gap in r²SCAN of a compound with moments on an open d shell can be several times too narrow."]}, "run_times": {"this_property": ["HSE06 single point (52 atoms, 18 k-points, spin-polarised): 9.8 min on 16 vCPUs (Intel Xeon).", "HSE06 DFPT permittivity and Born charges with their ground state (52 atoms, 18 k-points, further k-points of its own for the field's response, spin-polarised): 46 min on 32 vCPUs (Intel Xeon).", "Together these used 27 vCPU-hours."]}}